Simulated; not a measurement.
{"formula": "Rb6RuF12", "space_group": "R-3", "property": "electric field gradients and quadrupole couplings", "method": {"name": "r²SCAN", "program": "dft", "known_error": "In our tests on 74 crystals, none a known magnet or with a U, 83 quadrupole couplings lay typically 10% from the measured ones, but small ones can be far off, and in four salts with nearly degenerate d orbitals Fe's Mössbauer splittings were mostly 1.6 to 3 times too large."}, "notes": ["The gradients are for atoms at rest. Vzz is the tensor's principal value of largest size. A coupling is the size of eQVzz/h, for the isotope's tabulated quadrupole moment Q (Stone, IAEA, INDC(NDS)-0833, 2021). A site's number counts its element's sites in the structure's order.", "The gradients are those of the magnetic state, whose order, uneven filling of the orbitals or slight distortion can give a site a gradient or an asymmetry that the structure's symmetry forbids. Where it makes a site's atoms differ, the largest is given. An NQR line leaves out the hyperfine field of that order, which would split it.", "The remaining notes are on the crystal's structure and ground state.", "r²SCAN can choose the wrong magnetic order, or give one to a crystal that really has none."], "caution": "The crystal's structure or ground state is in some doubt; see the notes after the results.", "structure": {"cell": {"a": 12.033, "c": 11.03}, "sites": [["Rb", "18f", 0.0272, 0.2352, 0.6441], ["Ru", "3a", 0, 0, 0], ["F", "18f", 0.0208, 0.2266, 0.3962], ["F", "18f", 0.0204, 0.1366, 0.9031]], "relaxed_in": "r²SCAN", "starting_structure": "a calculated one from the Alexandria database"}, "values": {"sites": {"Rb": {"Vzz_1e21_V_per_m2": -6.64, "asymmetry": 0.57, "Vzz_axis": "towards a neighbouring F", "isotope": "87Rb", "quadrupole_coupling_size_MHz": 21.4, "highest_NQR_line_MHz": 11.3}, "Ru": {"Vzz_1e21_V_per_m2": 0.51, "asymmetry": 0.0, "isotope": "101Ru", "quadrupole_coupling_size_MHz": 5.69, "highest_NQR_line_MHz": 1.71}, "F1": {"Vzz_1e21_V_per_m2": 7.55, "asymmetry": 0.04}, "F2": {"Vzz_1e21_V_per_m2": 13.9, "asymmetry": 0.02}}}, "ground_state": {"method": "r²SCAN", "program": "dft", "energy_above_hull_meV_per_atom": 70, "magnetic_order": "ferromagnetic", "kind_of_order_is_decided_in_this_method": false}, "notes_on_the_results": {"notes": ["The remaining notes are on the crystal's structure and ground state.", "The magnetic order is undecided, since the lowest states are too close to rank with confidence.", "The Ru ions lie on a symmetry axis and, by a rough count from the net moment, may have their d level partly filled. Uniform strains that split it led to no clearly lower state, but no run started from a Jahn–Teller distortion that alternates from ion to ion. So r²SCAN could have missed a gap that needs such a distortion, or an order of the orbitals or charges.", "Without a U, the gap in r²SCAN of a compound with moments on an open d shell can be several times too narrow.", "The ground state leaves out spin–orbit coupling, which is strong on Ru, and can change or remove the moments, and with them the order and any gap."]}, "run_times": {"this_property": ["r²SCAN single point with electric field gradients, 2 runs (19 atoms, spin-polarised): 49 s (176 k-points) and 2.2 min (8×8×8 k-mesh) on 16 vCPUs (Intel Xeon)."]}}